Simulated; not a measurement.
{"material": "amorphous SiO₂/largely crystalline HfO₂ with an oxide layer of Cs", "family": "dipole layers between amorphous silica and largely crystalline hafnia", "design": {"dopant": "Cs", "codopant": null, "share": 50}, "added_cations_1e14_per_cm2": {"Cs": 7.26}, "method": "Learned potentials made this structure. NEP89 quenched the two films, and PET-MAD relaxed them, and then, with every mass set to 25 u, melted the middle of the stack at 5000 K, held it at 3200 K for 4.5 ps, cooled it to 1400 K in 9 ps and then to 100 K, and relaxed it. r²SCAN at 500 eV (PAW, Γ point, dipole correction) then relaxed it for up to 12 steps, towards 0.12 eV/Å. Atoms tagged 0 stayed where the potentials put them, and those tagged 2 moved as one body. The undoped stacks' and crystalline oxides' values were calculated beforehand in the DFT code, with the same PAW files. A threshold shift is the vacuum step of a blank, which is the same stack with a layer of HfO₂, less this stack's.", "check_against_measurements": "This method missed its check: for six elements, differences between mean shifts were 0.32 V off, where 0.25 was allowed and predicting no change gives 0.44. That supports a large change's direction, and not its size. The other quantities are unchecked. No measured shift was compared for Cs.", "limits": "There is no silicon channel, gate metal or fixed charge, and the layer was put at the interface by hand. The potentials have no explicit long-range electrostatics. PET-MAD's energies favour large dipoles more than r²SCAN's do, so it probably exaggerates differences between layers. The slab's free faces can set its gap. The melt's height is fixed by an assumed volume for each oxide, which the added thickness mostly repeats.", "note": "This is one small glass. Its step scatters from glass to glass by 0.6 to 1.2 V, depending on the layer, so only the mean of many is a prediction. A state's shares are as the DFT code divides it among the atoms, and another division would give other shares.", "zero_of_the_shifts": "The blank only adds HfO₂ to HfO₂, which should shift nothing, yet its vacuum step lies 0.26 ± 0.05 V from that of the stack with no layer, for an unknown cause. So the zero of these shifts is unsure by about that much, and those from the blank were mostly more negative than the measured ones.", "threshold_shift_of_all_cells_V": {"mean": -2.41, "standard_error": 0.131, "cells": 118, "mean_from_the_stack_with_no_layer": -2.133}, "r2SCAN": {"vacuum_step_hafnia_less_silica_eV": 2.387, "slab_gap_eV": 1.658, "highest_filled_state_shares": {"O": 0.92, "Si": 0.0, "Hf": 0.04, "Cs": 0.03}, "lowest_empty_state_shares": {"O": 0.68, "Si": 0.26, "Hf": 0.0, "Cs": 0.06}, "threshold_shift_V": -3.183, "largest_force_left_eV_per_angstrom": 0.165, "dopants": {"Cs": {"effective_coordination_number": 3.98, "oxygen_bond_angstrom": 2.953, "share_of_its_oxygens_on_Si": 0.38, "share_of_its_oxygens_on_Hf": 0.62}}, "Si_O_Si_bridges": 47, "oxygens_on_one_Si": 2, "O_O_bonds": 0}, "structure_from_the_learned_potentials": {"cell_angstrom": [10.5, 10.5, 30.0], "elements": "O Si O O Si O O O Si O O O Si Si O O Si O O Si Si Si O O O O O O O Si Si O O Si O Si Si O Si O O O O O O O Si O O Si O Si O Si O Si O O O Si O O O Si O O Si Si O O O O O O Hf O O Hf O Hf O Hf O O Hf O O O O O O Hf O O Hf Hf O O Hf O Hf O O O O O O Hf Hf Hf O Hf O Hf Hf O Hf O O O O Hf O O O Hf Hf O O Hf O O O Hf O O Hf O O O Hf O O O Cs O Cs Cs O Cs Cs Cs O O Cs Cs", "tags": "111010011110011110000000011011011100110100001000111110100110100100001011222122221211212122112121111122112111112221121122112212211222121112221221111111111111", "positions_angstrom": [[0.762, 9.092, 11.708], [10.472, 10.396, 11.036], [5.949, 6.152, 8.98], [5.727, 4.44, 7.127], [4.055, 8.32, 11.376], [9.86, 3.636, 5.727], [4.069, 10.345, 7.465], [7.584, 7.901, 10.344], [0.849, 2.052, 12.885], [6.902, 3.942, 9.57], [5.467, 7.929, 12.049], [3.89, 1.062, 5.123], [5.192, 7.603, 5.911], [6.169, 1.13, 10.701], [0.946, 4.827, 9.849], [3.249, 5.708, 8.982], [1.646, 6.044, 9.016], [2.062, 2.992, 5.476], [9.553, 6.292, 5.885], [6.739, 4.906, 8.284], [4.602, 10.347, 5.92], [10.162, 10.208, 6.353], [0.714, 2.523, 7.663], [4.682, 3.587, 5.039], [3.867, 2.398, 7.382], [7.832, 8.743, 12.986], [2.334, 1.564, 12.274], [0.279, 1.008, 5.555], [9.029, 2.413, 9.118], [8.479, 8.668, 9.212], [3.622, 2.554, 5.762], [1.376, 7.414, 9.845], [4.882, 1.627, 11.618], [6.958, 8.649, 11.698], [6.201, 0.14, 6.088], [4.479, 6.776, 8.755], [1.271, 7.572, 11.441], [0.609, 1.013, 10.005], [4.22, 1.172, 8.407], [3.207, 1.167, 9.693], [7.399, 4.626, 5.151], [4.439, 8.884, 5.213], [8.222, 4.952, 7.598], [5.248, 6.187, 5.116], [5.699, 1.288, 9.142], [1.017, 6.368, 7.592], [5.783, 4.693, 5.534], [9.318, 7.638, 8.22], [0.387, 6.259, 11.969], [0.146, 4.746, 11.274], [3.598, 9.847, 11.588], [3.424, 0.921, 11.29], [10.238, 0.92, 12.294], [8.778, 4.847, 6.051], [6.499, 10.131, 11.106], [7.301, 9.563, 6.59], [8.658, 9.953, 5.812], [0.769, 3.574, 12.178], [2.811, 7.425, 12.02], [10.303, 7.266, 6.976], [7.419, 2.094, 11.159], [10.142, 0.188, 7.907], [4.367, 7.405, 7.281], [8.177, 3.204, 10.227], [7.586, 9.566, 8.193], [0.325, 8.695, 6.322], [10.347, 1.604, 8.674], [0.586, 2.57, 6.048], [9.089, 4.303, 11.018], [6.732, 8.081, 6.188], [9.288, 9.702, 10.2], [4.215, 7.971, 9.809], [8.814, 9.417, 22.947], [5.314, 6.694, 23.146], [1.815, 8.168, 24.532], [7.086, 0.032, 21.198], [3.556, 1.773, 24.956], [0.061, 0.332, 23.426], [5.307, 4.165, 22.949], [0.061, 5.581, 23.433], [0.07, 2.804, 21.275], [5.316, 8.168, 24.536], [3.61, 5.318, 21.278], [3.496, 1.386, 17.38], [7.062, 0.33, 23.433], [3.39, 8.131, 20.515], [7.06, 1.77, 24.961], [8.982, 2.584, 19.254], [0.064, 9.464, 24.899], [1.812, 6.694, 23.144], [3.528, 6.894, 17.442], [8.798, 3.908, 20.852], [1.811, 1.444, 23.14], [1.549, 2.733, 19.162], [8.808, 2.917, 24.537], [1.857, 9.352, 20.865], [3.609, 0.064, 21.303], [5.431, 5.27, 19.276], [7.112, 1.363, 19.272], [7.08, 8.039, 21.242], [1.808, 2.916, 24.533], [7.067, 9.464, 24.909], [1.827, 5.597, 19.36], [8.942, 0.087, 19.314], [3.564, 7.024, 24.956], [0.286, 8.156, 20.425], [5.329, 2.576, 19.183], [5.28, 3.872, 20.79], [0.076, 1.447, 19.825], [3.767, 6.541, 19.283], [0.061, 1.769, 24.957], [3.562, 5.581, 23.431], [8.813, 6.695, 23.145], [3.596, 1.389, 19.3], [1.808, 4.08, 20.771], [8.811, 1.447, 23.144], [10.335, 6.486, 19.272], [5.53, 7.829, 19.257], [3.566, 9.466, 24.907], [0.065, 7.022, 24.96], [3.482, 2.842, 20.857], [8.812, 9.212, 20.749], [5.319, 9.415, 22.951], [5.312, 1.443, 23.147], [7.077, 2.803, 20.928], [8.815, 8.168, 24.534], [7.061, 5.58, 23.434], [10.484, 5.339, 21.222], [8.612, 7.789, 19.226], [3.561, 0.33, 23.43], [7.052, 4.212, 24.91], [1.818, 9.415, 22.946], [10.462, 6.433, 17.362], [5.308, 2.918, 24.535], [5.308, 0.06, 19.28], [0.048, 0.05, 21.363], [5.346, 9.253, 20.791], [8.803, 4.167, 22.952], [7.066, 7.02, 24.961], [1.809, 4.165, 22.95], [7.056, 6.612, 19.826], [0.054, 4.212, 24.906], [3.557, 4.215, 24.907], [1.744, 0.124, 19.33], [9.211, 7.496, 15.219], [0.64, 2.14, 14.425], [5.294, 3.329, 16.577], [1.385, 10.489, 16.472], [7.06, 5.3, 21.364], [1.991, 4.782, 16.5], [4.281, 4.577, 11.73], [9.015, 3.727, 16.804], [8.643, 5.246, 19.288], [7.21, 1.456, 17.325], [5.177, 9.262, 16.801], [8.022, 0.841, 14.341]]}, "structure_after_r2SCAN": {"cell_angstrom": [10.5, 10.5, 30.0], "elements": "O Si O O Si O O O Si O O O Si Si O O Si O O Si Si Si O O O O O O O Si Si O O Si O Si Si O Si O O O O O O O Si O O Si O Si O Si O Si O O O Si O O O Si O O Si Si O O O O O O Hf O O Hf O Hf O Hf O O Hf O O O O O O Hf O O Hf Hf O O Hf O Hf O O O O O O Hf Hf Hf O Hf O Hf Hf O Hf O O O O Hf O O O Hf Hf O O Hf O O O Hf O O Hf O O O Hf O O O Cs O Cs Cs O Cs Cs Cs O O Cs Cs", "tags": "111010011110011110000000011011011100110100001000111110100110100100001011222122221211212122112121111122112111112221121122112212211222121112221221111111111111", "positions_angstrom": [[0.773, 9.097, 11.676], [10.472, 10.393, 11.036], [5.966, 6.173, 8.931], [5.727, 4.44, 7.127], [4.051, 8.33, 11.359], [9.86, 3.636, 5.727], [4.069, 10.345, 7.465], [7.554, 7.891, 10.306], [0.879, 2.05, 12.84], [6.905, 3.926, 9.538], [5.452, 7.929, 12.046], [3.89, 1.062, 5.123], [5.192, 7.603, 5.911], [6.177, 1.117, 10.693], [0.913, 4.826, 9.815], [3.249, 5.713, 8.952], [1.65, 6.037, 9.024], [2.062, 2.992, 5.476], [9.553, 6.292, 5.885], [6.739, 4.906, 8.284], [4.602, 10.347, 5.92], [10.162, 10.208, 6.353], [0.714, 2.523, 7.663], [4.682, 3.587, 5.039], [3.867, 2.398, 7.382], [7.877, 8.631, 12.943], [2.34, 1.571, 12.205], [0.279, 1.008, 5.555], [9.034, 2.429, 9.079], [8.474, 8.664, 9.221], [3.622, 2.554, 5.762], [1.386, 7.412, 9.837], [4.894, 1.652, 11.582], [6.961, 8.615, 11.697], [6.201, 0.14, 6.088], [4.479, 6.776, 8.755], [1.263, 7.568, 11.437], [0.603, 1.007, 9.988], [4.22, 1.172, 8.407], [3.199, 1.149, 9.659], [7.399, 4.626, 5.151], [4.439, 8.884, 5.213], [8.222, 4.952, 7.598], [5.248, 6.187, 5.116], [5.704, 1.259, 9.12], [1.017, 6.368, 7.592], [5.783, 4.693, 5.534], [9.318, 7.638, 8.22], [0.383, 6.252, 11.93], [0.14, 4.746, 11.254], [3.609, 9.861, 11.556], [3.447, 0.941, 11.258], [10.253, 0.931, 12.273], [8.778, 4.847, 6.051], [6.506, 10.117, 11.107], [7.301, 9.563, 6.59], [8.658, 9.953, 5.812], [0.744, 3.568, 12.153], [2.81, 7.438, 12.008], [10.303, 7.266, 6.976], [7.446, 2.065, 11.112], [10.142, 0.188, 7.907], [4.367, 7.405, 7.281], [8.177, 3.201, 10.208], [7.586, 9.566, 8.193], [0.325, 8.695, 6.322], [10.347, 1.604, 8.674], [0.586, 2.57, 6.048], [9.078, 4.306, 10.992], [6.732, 8.081, 6.188], [9.292, 9.699, 10.186], [4.224, 7.982, 9.79], [9.512, 8.844, 22.453], [6.012, 6.121, 22.652], [2.513, 7.596, 24.038], [7.779, -0.537, 20.651], [4.254, 1.2, 24.462], [0.759, -0.241, 22.932], [6.005, 3.592, 22.455], [0.759, 5.008, 22.939], [0.77, 2.234, 20.763], [6.014, 7.595, 24.042], [4.325, 4.758, 20.736], [4.193, 0.888, 16.895], [7.76, -0.243, 22.939], [4.037, 7.583, 19.86], [7.758, 1.197, 24.467], [9.666, 2.022, 18.736], [0.762, 8.891, 24.405], [2.51, 6.121, 22.65], [4.401, 5.917, 16.844], [9.497, 3.332, 20.37], [2.509, 0.872, 22.646], [2.259, 2.169, 18.663], [9.506, 2.344, 24.043], [2.544, 8.801, 20.365], [4.3, -0.516, 20.784], [6.168, 4.662, 18.804], [7.787, 0.79, 18.822], [7.733, 7.476, 20.781], [2.507, 2.343, 24.039], [7.765, 8.891, 24.415], [2.513, 5.035, 18.877], [9.652, -0.519, 18.774], [4.262, 6.451, 24.462], [0.969, 7.602, 19.982], [6.022, 1.992, 18.726], [5.989, 3.288, 20.337], [0.763, 0.894, 19.31], [4.49, 5.899, 18.77], [0.759, 1.196, 24.463], [4.26, 5.008, 22.937], [9.511, 6.122, 22.651], [4.275, 0.822, 18.842], [2.502, 3.504, 20.296], [9.509, 0.874, 22.65], [11.047, 5.946, 18.862], [6.22, 7.232, 18.734], [4.264, 8.894, 24.413], [0.763, 6.449, 24.466], [4.172, 2.263, 20.382], [9.492, 8.668, 20.295], [6.017, 8.842, 22.457], [6.01, 0.87, 22.653], [7.786, 2.214, 20.448], [9.513, 7.595, 24.04], [7.759, 5.007, 22.94], [11.192, 4.76, 20.736], [9.289, 7.235, 18.812], [4.259, -0.242, 22.936], [7.75, 3.64, 24.416], [2.516, 8.842, 22.452], [11.104, 6.069, 16.947], [6.006, 2.345, 24.041], [5.975, -0.532, 18.76], [0.731, -0.499, 20.847], [6.01, 8.674, 20.276], [9.501, 3.594, 22.458], [7.764, 6.447, 24.467], [2.507, 3.592, 22.456], [7.74, 6.042, 19.396], [0.752, 3.639, 24.412], [4.255, 3.642, 24.413], [2.428, -0.444, 18.798], [9.371, 8.191, 16.259], [0.817, 2.107, 14.385], [5.845, 2.99, 16.298], [2.009, 10.358, 15.903], [7.75, 4.699, 20.885], [2.393, 4.045, 16.249], [4.34, 4.86, 12.983], [9.382, 3.499, 16.34], [9.344, 4.712, 18.84], [7.855, 0.839, 16.865], [5.515, 8.652, 16.303], [7.944, 0.675, 14.208]]}, "run_times": ["melt and quench of 2 cells with the learned potential PET-MAD, 64 runs (156 atoms): 2,062 to 5,764 s each on 4 vCPUs (AMD EPYC, Intel Xeon).", "r²SCAN relaxation, 125 runs (156 atoms): 145 to 1,074 s each on 16 vCPUs (AMD EPYC, Intel Xeon).", "HSE06 single point, 4 runs (156 atoms): 440 to 993 s each on 16 vCPUs (AMD EPYC, Intel Xeon)."]}